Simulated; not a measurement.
{"formula": "Sr2Pt3Al5", "space_group": "Cmc2_1", "property": "plasma frequency and Fermi velocity", "method": {"name": "r²SCAN", "program": "The DFT code and BoltzTraP2 26.3.1", "known_error": "In our tests on 28 metals, its plasma frequencies missed the measured ones by 13% in the median and were mostly too high, most of all in the magnets Fe and FeSn, at 1.7 and 2.6 times the measured."}, "notes": ["BoltzTraP2 interpolated the bands from 704 irreducible k-points. The sums over the Fermi surface are at 300 K, without spin–orbit coupling. The plasma frequency is Drude's, unscreened. All electrons are taken to have one mean free path λ, which isn't calculated. Correlations that make electrons heavier are left out."], "caution": "The crystal's structure or ground state is in some doubt; see the notes after the results.", "structure": {"cell": {"a": 4.342, "b": 26.533, "c": 6.874}, "sites": [["Sr", "4a", 0, 0.0185, 0], ["Sr", "4a", 0, 0.3202, 0.043], ["Pt", "4a", 0, 0.112, 0.7545], ["Pt", "4a", 0, 0.2733, 0.5603], ["Pt", "4a", 0, 0.435, 0.7875], ["Al", "4a", 0, 0.1058, 0.3678], ["Al", "4a", 0, 0.2067, 0.8635], ["Al", "4a", 0, 0.2146, 0.2546], ["Al", "4a", 0, 0.3687, 0.5069], ["Al", "4a", 0, 0.4338, 0.1593]], "relaxed_in": "r²SCAN", "starting_structure": "a guess, made by putting other elements into a known structure and scaling its cell"}, "values": {"plasma_frequency_eV": 3.38, "rms_fermi_velocity_1e5_m_per_s": 4.36, "resistivity_times_mean_free_path_1e-16_ohm_m2": 19.9, "lowest_plasma_frequency_eV": 2.09, "highest_plasma_frequency_eV": 4.6, "resistivity_times_mean_free_path_along_best_axis_1e-16_ohm_m2": 11.0, "resistivity_times_mean_free_path_along_worst_axis_1e-16_ohm_m2": 48.1}, "ground_state": {"method": "r²SCAN", "program": "dft", "energy_above_hull_meV_per_atom": 139, "magnetic_order": "none"}, "notes_on_the_results": {"notes": ["The plasma frequency is 4.60 eV along a, 2.95 along c and 2.09 along b, with a root mean square of 3.38. On their own k-mesh, these sums have 0.45 states per eV and atom at the Fermi level.", "The resistivity times λ is 11.0 × 10⁻¹⁶ Ω m² along a, 25.7 along c and 48.1 along b, with a harmonic mean of 19.9.", "The remaining notes are on the crystal's structure and ground state.", "The crystal's relaxation moved far from the starting structure.", "Another structure of this formula, one from Alexandria in space group Ibam, lies 79 meV per atom below the crystal."]}, "run_times": {"this_property": ["r²SCAN single point with band energies, 7 runs (20 atoms, 120 k-points): from 20 s (bands at 62 k-points) to 3.3 min (bands at 320 k-points) on 16 vCPUs, summing to 12 min.", "BoltzTraP2, band interpolation and Boltzmann transport, 4 runs (20 atoms, 14 bands): from 3 s (62 irreducible k-points) to 7 s (704 irreducible k-points) on 4 vCPUs (AMD EPYC), summing to 19 s.", "Together these used 3.3 vCPU-hours."]}}